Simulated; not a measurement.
{"material": "amorphous LaAlO₃", "defect": "Ti in place of La", "method": "These results are calculated by density functional theory, in the hybrid HSE06 unless a key names another functional. The film is modelled by 6 periodic cells, with no surface, which were chosen from 8 for a low energy and a wide gap. First the learned potential PET-MAD-S 1.6 quenched them from the melt at about 60 K/ps, with springs to keep hot anions from pairing. r²SCAN then aged each by keeping whichever of over 100 local disturbances lowered it, and r²SCAN+rVV10 relaxed it to zero stress. Plain r²SCAN then relaxed its atoms once more. Each site is a random La atom of a cell. The film only relaxes about the defect, and isn't melted or annealed with it, so an impurity that was there during growth may be bonded otherwise. Our plane-wave PAW DFT code relaxed each charge at fixed volume and spin, first in r²SCAN (500 eV) from distorted starts and from the neighbouring charges' structures, and then in HSE06 (450 eV) from the best of those, at the k-point (¼, ¼, ¼), with Γ too for the band edges. Spin–orbit coupling and zero-point motion are left out. Charged cells have Kumagai and Oba's correction, and vertical levels that of Gake et al., both in our own code, with the film's dielectric constants from perturbation theory in r²SCAN, at Γ in one to three of its cells.", "known_error": "In our tests, mostly on vacancies, H and main-group guests in oxides and nitrides, a site's thermodynamic level in HSE06 moved by 0.05 eV in VASP at the same structures (root mean square), by 0.2 in a cell four times as large, and by 0.2 with 60% more starts, which moved a mean of six sites by 0.1. Most hardly moved, and a few by 1 eV or more. Those starts moved HSE06's vertical levels by 0.4 eV, and formation energies in both HSE06 and r²SCAN by 0.2, apart from two sites in Si₃N₄. Where we compared them, HSE06's gaps of such cells lay from about 1.5 eV under measured ones (SiO₂ and AlN) to about 1 over (Nb₂O₅), so whether a level near an edge is in a real film's gap isn't settled.", "check_against_measurements": "In HSE06, eleven vertical levels in amorphous oxides were 0.9 eV from measured absorption, photoemission and detrapping energies (root mean square), which misses our bar of 0.6, though an absorption also has the attraction that these leave out. The error in a change was 1.2 eV, against 2.1 for predicting none. HSE06's thermodynamic levels in two silicate glasses failed against redox potentials in melts: under 80% of pairs were in order, and changes were worse than predicting none. A melt compensates each charge and these cells don't, and the errors follow the defect's charge, by about 1 eV for each unit.", "definitions": "A level is the Fermi level at which two relaxed charges are equal in energy, whatever barrier lies between them. A vertical level keeps the atoms of its first charge, and has no attraction between electron and hole. Each method's edges are its own highest filled and lowest empty levels of the same cell with nothing added. They can be tail states, and they and the film's own traps can lie on the miscoordinated atoms that a fast quench leaves. U is the level at which a charge gains an electron less that at which it loses one. It is given only at sites where every carrier is on or beside the defect, and the spin on the Ti changes in both steps with no bond between anions made or broken, so its mean needn't be the difference of the mean levels. A carrier counts as spread if under about half of it lies in a sphere of 15 atoms' volume. So small a cell can't hold a shallow, hydrogen-like state. A state with no unpaired electron is spin-restricted. Each method has its own state of each charge, which is the lowest that it found, except that one with a spread carrier has to be 0.7 eV lower to count, and one with a carrier trapped elsewhere 0.5 eV. Charges that weren't tried can be lower, as the film itself can trap further carriers. A bond is any contact within 0.45 Å of the covalent radii's sum that no third atom bridges at over 80°. Formation energies have the Fermi level at the method's own valence edge, and exchange atoms with ω-Ti and double hcp La. They leave out what the glass itself gained, where undoing the defect shows a gain. If the Ti held all the change, its formal valence would be the charge plus 3. An atom's spin or share is that in its Voronoi cell.", "charges_tried": ["+1", "0", "−1"], "site": "3 of 6", "place_angstrom": [0.74, 7.24, 6.71], "bonds_of_the_La_that_was_there_in_r2scan": "O at 2.28, O at 2.34, O at 2.35, O at 2.46, O at 2.50, O at 2.79 Å", "the_host_cells_atoms_by_number_of_bonds_in_r2scan": {"Al": {"4": 19, "5": 2}, "La": {"6": 5, "7": 14, "8": 1, "9": 1}, "O": {"3": 23, "4": 38, "5": 2}}, "structure_before_relaxing_made_from_the_r2scan_host": {"lattice_angstrom": [[11.332, 0.289, -0.009], [0.288, 11.696, -0.043], [-0.014, -0.048, 11.391]], "positions_angstrom": {"Al1": [4.22, 6.89, 7.41], "Al2": [6.36, 9.76, 7.39], "Al3": [9.14, 10.61, 2.64], "Al4": [6.61, 5.69, 11.42], "Al5": [6.02, 2.15, 4.17], "Al6": [5.39, 3.03, 1.18], "Al7": [9.27, 9.07, 5.25], "Al8": [6.73, 0.78, 8.24], "Al9": [10.69, 9.24, 0.41], "Al10": [2.46, 10.74, 2.76], "Al11": [7.41, 11.11, 5.25], "Al12": [1.83, 2.21, 9.28], "Al13": [9.64, 5.77, 4.71], "Al14": [2.27, 3.76, 0.57], "Al15": [2.52, 9.67, 0.08], "Al16": [8.37, 2.14, 6.21], "Al17": [7.69, 10.4, 10.29], "Al18": [0.33, 8.42, 3.4], "Al19": [1.83, 5.72, 2.81], "Al20": [10.42, 1.6, 8.35], "Al21": [4.08, 7.48, 1.73], "La22": [7.16, 7.53, 2.71], "La23": [10.28, 5.28, 1.05], "La24": [4.07, 8.84, 4.82], "La25": [1.41, 10.44, 8.62], "La26": [11.18, 1.09, 0.65], "La27": [5.16, 8.24, 10.09], "La28": [1.58, 6.44, 10.12], "La29": [5.7, 11.02, 2.06], "La30": [7.32, 6.85, 6.57], "La31": [8.86, 7.44, 9.9], "La32": [4.57, 4.0, 8.62], "La33": [3.71, 0.55, 6.22], "La34": [1.33, 3.65, 6.16], "La35": [4.19, 0.34, 10.24], "La36": [10.05, 4.83, 7.87], "La37": [11.36, 0.13, 5.2], "La38": [4.44, 5.01, 4.81], "La39": [2.5, 2.06, 3.14], "La40": [8.19, 2.7, 10.36], "La41": [8.75, 2.63, 3.09], "O42": [0.9, 5.41, 8.15], "O43": [11.14, 5.66, 5.6], "O44": [5.4, 5.62, 7.05], "O45": [6.68, 6.4, 9.81], "O46": [0.99, 8.23, 8.74], "O47": [1.59, 5.32, 1.06], "O48": [2.4, 3.65, 10.2], "O49": [7.17, 2.9, 5.22], "O50": [5.68, 11.31, 8.11], "O51": [2.44, 10.52, 6.48], "O52": [1.12, 2.66, 1.25], "O53": [5.78, 10.42, 5.69], "O54": [2.11, 4.34, 3.9], "O55": [7.66, 9.73, 2.36], "O56": [4.38, 2.38, 4.61], "O57": [1.89, 9.23, 3.41], "O58": [7.91, 9.44, 6.34], "O59": [3.21, 10.84, 1.17], "O60": [9.77, 1.91, 5.15], "O61": [5.22, 8.37, 7.45], "O62": [3.37, 9.92, 9.95], "O63": [4.96, 8.77, 2.56], "O64": [3.75, 3.53, 1.46], "O65": [8.91, 7.47, 4.58], "O66": [0.89, 0.22, 2.89], "O67": [9.0, 2.55, 7.82], "O68": [10.5, 9.46, 2.22], "O69": [1.67, 1.52, 5.32], "O70": [3.71, 6.55, 9.04], "O71": [6.22, 3.98, 11.37], "O72": [3.38, 6.54, 3.02], "O73": [3.4, 4.09, 6.66], "O74": [10.83, 7.5, 11.33], "O75": [9.23, 0.47, 2.06], "O76": [9.17, 9.74, -0.37], "O77": [10.13, 1.41, 10.04], "O78": [1.7, 0.75, 10.23], "O79": [11.07, 11.86, 7.42], "O80": [11.04, 9.12, 5.07], "O81": [8.59, 5.1, 5.97], "O82": [5.89, 6.99, 4.61], "O83": [8.08, 6.33, 0.85], "O84": [9.42, 4.93, 10.08], "O85": [7.49, 0.6, 6.64], "O86": [9.46, 3.07, 0.93], "O87": [0.76, 9.86, 11.37], "O88": [0.43, 2.48, 8.23], "O89": [7.25, 9.23, 8.97], "O90": [6.58, 0.5, 3.95], "O91": [6.18, 2.37, 8.69], "O92": [3.1, 7.04, 6.08], "O93": [3.8, 11.29, 3.76], "O94": [7.56, 0.32, 9.71], "O95": [3.06, 8.03, 0.41], "O96": [5.42, 6.73, 0.87], "O97": [9.02, 10.65, 4.44], "O98": [5.25, 1.35, 0.69], "O99": [0.45, 6.73, 3.13], "O100": [9.46, 4.92, 3.2], "O101": [3.29, 1.79, 8.36], "O102": [9.52, 7.13, 7.76], "O103": [6.15, 10.3, -0.23], "O104": [6.32, 3.06, 2.68], "Ti105": [0.74, 7.24, 6.71]}}, "gap_in_hse06_ev": 5.32, "gap_in_r2scan_ev": 4.25, "levels": [{"charges": "+1/0", "above_valence_edge_in_hse06_ev": 3.58, "below_conduction_edge_in_hse06_ev": 1.74, "above_valence_edge_in_r2scan_ev": 3.02}, {"charges": "0/−1", "above_valence_edge_in_hse06_ev": 4.86, "below_conduction_edge_in_hse06_ev": 0.46, "above_valence_edge_in_r2scan_ev": 3.94}], "vertical_levels": [{"from_charge": "+1", "to_charge": "0", "above_valence_edge_in_hse06_ev": 4.96, "below_conduction_edge_in_hse06_ev": 0.37}, {"from_charge": "0", "to_charge": "+1", "above_valence_edge_in_hse06_ev": 2.06, "below_conduction_edge_in_hse06_ev": 3.26}, {"from_charge": "−1", "to_charge": "0", "above_valence_edge_in_hse06_ev": 3.38, "below_conduction_edge_in_hse06_ev": 1.94}], "u_by_charge_in_hse06_ev": {"0": 1.28}, "states_in_hse06": [{"charge": "+1", "unpaired_electrons": 0, "lowest_of_the_charges_tried_at_fermi_levels": "below 3.58 eV", "formation_energy_in_r2scan_ev": -1.34, "correction_included_in_hse06_ev": -0.02, "bonds_of_the_added_Ti": "O at 1.80, O at 1.83, O at 1.87, O at 1.94, O at 2.37 Å", "unpaired_electrons_tried_in_either_method": [0], "starts": {"HSE06": 1, "r²SCAN": 8}, "largest_force_ev_per_angstrom": 0.04, "relaxed_positions_of_atoms_that_moved_over_0.15_angstrom": {"Al18": [0.32, 8.36, 3.55], "La24": [3.94, 8.92, 4.9], "La25": [1.52, 10.35, 8.44], "La30": [7.24, 6.84, 6.44], "La33": [3.79, 0.67, 6.19], "La34": [1.29, 3.81, 6.08], "La36": [9.95, 4.71, 7.9], "O42": [0.69, 5.59, 8.08], "O43": [11.22, 6.04, 5.65], "O46": [0.95, 8.13, 8.31], "O51": [2.57, 10.63, 6.41], "O57": [1.81, 9.32, 3.52], "O80": [11.08, 8.89, 5.3], "O81": [8.72, 5.19, 6.0], "O100": [9.65, 4.9, 3.29], "O102": [9.75, 7.31, 7.64], "Ti105": [0.12, 7.06, 7.08]}}, {"charge": "0", "unpaired_electrons": 1, "carriers": "on or beside the defect", "lowest_of_the_charges_tried_at_fermi_levels": "above 3.58 eV and below 4.86 eV", "formation_energy_in_r2scan_ev": 1.68, "bonds_of_the_added_Ti": "O at 1.91, O at 1.98, O at 2.04, O at 2.09, O at 2.23 Å", "atoms_with_most_spin": [{"atom": "Ti105", "spin": 0.9}], "unpaired_electrons_tried_in_either_method": [1], "starts": {"HSE06": 1, "r²SCAN": 11}, "largest_force_ev_per_angstrom": 0.021, "relaxed_positions_of_atoms_that_moved_over_0.15_angstrom": {"Al3": [9.19, 10.59, 2.84], "Al7": [9.38, 8.88, 5.65], "La24": [3.89, 8.92, 4.91], "La25": [1.51, 10.32, 8.43], "La30": [7.18, 6.87, 6.44], "La31": [8.94, 7.56, 9.68], "La34": [1.29, 3.78, 6.07], "O42": [0.7, 5.51, 8.13], "O43": [11.19, 5.94, 5.65], "O45": [6.81, 6.54, 9.88], "O46": [0.95, 8.12, 8.39], "O51": [2.55, 10.59, 6.38], "O52": [1.27, 2.54, 1.16], "O58": [7.73, 9.4, 6.34], "O75": [9.35, 0.44, 2.23], "O78": [1.65, 0.7, 10.09], "O80": [11.16, 8.88, 5.25], "O81": [8.67, 5.21, 6.05], "O84": [9.34, 5.05, 9.96], "O97": [9.13, 10.51, 4.65], "O99": [0.42, 6.72, 2.97], "O100": [9.63, 4.89, 3.31], "O102": [9.66, 7.79, 7.25], "O104": [6.43, 2.93, 2.62], "Ti105": [0.31, 7.14, 6.89]}}, {"charge": "−1", "unpaired_electrons": 0, "carriers": "on or beside the defect", "lowest_of_the_charges_tried_at_fermi_levels": "above 4.86 eV", "formation_energy_in_r2scan_ev": 5.61, "correction_included_in_hse06_ev": 0.23, "bonds_of_the_added_Ti": "O at 1.89, O at 1.94, O at 1.97, O at 2.00 Å", "other_minima": [{"uncorrected_energy_over_this_in_hse06_ev": -0.3, "unpaired_electrons": 2, "carriers": "some trapped elsewhere in the film"}, {"uncorrected_energy_over_this_in_hse06_ev": 0.2, "unpaired_electrons": 0}], "unpaired_electrons_tried_in_either_method": [0, 2], "starts": {"HSE06": 3, "r²SCAN": 16}, "largest_force_ev_per_angstrom": 0.057, "relaxed_positions_of_atoms_that_moved_over_0.15_angstrom": {"Al3": [9.17, 10.62, 2.79], "Al7": [9.39, 9.01, 5.57], "Al13": [9.69, 5.9, 4.83], "La24": [3.86, 8.94, 4.9], "La25": [1.48, 10.23, 8.42], "La30": [7.23, 6.93, 6.47], "La31": [9.02, 7.58, 9.58], "La33": [3.71, 0.71, 6.21], "La34": [1.32, 3.88, 6.12], "La36": [10.06, 4.64, 8.01], "O43": [11.16, 6.02, 5.78], "O45": [6.88, 6.55, 9.9], "O46": [0.85, 8.05, 8.62], "O52": [1.23, 2.53, 1.2], "O53": [5.57, 10.52, 5.72], "O58": [7.64, 9.44, 6.22], "O75": [9.32, 0.47, 2.19], "O78": [1.64, 0.67, 10.1], "O81": [8.7, 5.25, 6.18], "O82": [5.98, 6.87, 4.57], "O83": [8.09, 6.27, 1.08], "O92": [3.25, 6.96, 5.96], "O93": [3.77, 11.42, 3.66], "O97": [9.03, 10.6, 4.59], "O100": [9.67, 4.88, 3.41], "O102": [9.64, 8.15, 7.19], "Ti105": [0.04, 6.99, 7.29]}}]}